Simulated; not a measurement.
{"formula": "LaAu2", "space_group": "P6/mmm", "property": "surface energy and work function", "of": {"face": "(0 0 0 1)", "terminations": ["2 Au, with La at 1.86 Å beneath it as cut", "La, with 2 Au at 1.86 Å beneath it as cut"]}, "method": {"name": "r²SCAN on a slab", "program": "dft", "known_error": "In our r²SCAN tests, work functions were 0.2 eV too low on average and up to 0.7 (37 faces of 16 crystals), and five elements' mean surface energies within 21% of measurement; compounds' are untested."}, "notes": ["The surface stress is rough: in our test on one face of a metal, it went from 0.8 to 1.9 N/m with the mesh and the thickness.", "The cut breaks 30.6 La–Au (3.32 Å) and 5.1 La–La (3.72 Å) bonds per nm², for the two new faces together.", "The slab's two sides differ, so its energy and stress are their means, and any pair of numbers is in the order of the terminations.", "The slab is bare and stoichiometric. A learned potential (PET-OMat) chose its cut and starting positions, from which r²SCAN relaxed it, with its middle held. A reconstruction may have been missed, and no other thickness was tried.", "The values leave out spin–orbit coupling."], "values": {"mean_surface_energy_J_per_m2": 0.99, "work_function_eV": [4.54, 2.59], "mean_tensile_surface_stress_averaged_over_directions_N_per_m": -0.2, "outer_atoms_move_out_from_slab_middle_A": [{"Au": -0.21}, {"La": -0.27}]}, "structure": {"cell": {"a": 4.757, "c": 3.721}, "sites": [["La", "1a", 0, 0, 0], ["Au", "2d", "1/3", "2/3", 0.5]], "relaxed_in": "r²SCAN", "starting_structure": "a calculated one from the Materials Project", "slab": {"atoms": 12, "thickness_A": 14.9, "surface_cell": {"a": 4.76, "b": 4.76, "gamma": 120.0}}}, "ground_state": {"method": "r²SCAN", "program": "dft", "energy_above_hull_meV_per_atom": 0, "magnetic_order": "none"}, "notes_on_the_results": {"notes": ["Another cut of this face gives 0.91 J/m².", "The remaining notes are on the crystal's structure and ground state.", "The crystal's relaxation began in space group Imma with 6 atoms in the primitive cell, and ended within 0.03 Å of the higher symmetry of space group P6/mmm."]}, "run_times": {"this_property": ["The learned potential PET-OMat, first guess at the structure, which DFT may not use (3 atoms): 7 s on 4 vCPUs (Intel Xeon).", "The learned potential PET-OMat, screening and relaxations of candidate slabs, 3 runs (at most 112 atoms): from 23 s (1 face) to 2.3 min (12 faces) on 16 vCPUs, summing to 3.1 min.", "r²SCAN relaxation in a fixed cell, 4 runs (cell with vacuum): from 10 s (12 atoms, 64 k-points, 4 steps) to 34 s (24 atoms, 40 k-points, 3 steps) on 16 vCPUs (AMD EPYC), summing to 88 s.", "r²SCAN single point, 4 runs: from 15 s (6 atoms, 1,512 k-points) to 47 s (24 atoms, 84 k-points, cell with vacuum) on 16 vCPUs (AMD EPYC), summing to 1.9 min.", "r²SCAN single point, 4 runs: from 9 s (3 atoms, 2,592 k-points) to 43 s (12 atoms, 144 k-points, cell with vacuum) on 4 vCPUs (AMD EPYC), summing to 98 s.", "Together these used 1.8 vCPU-hours.", "These runs were for 4 cuts of its faces together."]}}